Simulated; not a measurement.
{"property": "capture of carriers at a defect's level", "host": "wurtzite GaN", "formula": "GaN", "space_group": "P6_3mc", "defect": "Ge on a site of Ga next to a vacancy of Ga", "symbol": "Ge_Ga–v_Ga", "level": "(+1/0)", "series": ["Capture at the levels of Ge_Ga–v_Ga in wurtzite GaN", "Capture at the (+1/0) level of Ge_Ga in wurtzite GaN, alone and with a neighbouring defect", "Capture at the (+1/0) level of v_Ga in wurtzite GaN, alone and with a neighbouring defect"], "method": "Every value is calculated by DFT, and not measured, in our plane-wave PAW DFT code. Each is under its method's name: the screened hybrid HSE06; DD-r²SCAN, which is r²SCAN with a share of 1/ε∞ = 0.184 of unscreened exact exchange; the middle-range hybrid HISS; or plain r²SCAN, whose gap is too narrow. The cell has 156 sites, on r²SCAN's lattice, with one mean-value k-point and smooth cutoffs centred on 480 eV (HSE06 and HISS) and 510 eV (DD-r²SCAN and r²SCAN). Each charge's start came from a search of many sites, shapes and spins in r²SCAN and HSE06, on an earlier build. HSE06 relaxed those starts. To find two states that a downhill path joins, one charge's structure is then given the other charge and relaxed. Each method relaxed both states at those spins, and followed each along the line through the minima, with closed shells kept unpolarised. Lower electronic states were searched for at both minima's structures, and not at the other points. The points take a looser SCF tolerance than the default, which moved a test's energy by under 0.2 meV. Where the carrier leaves its orbital on the defect, the difference of the two curves is extended as a straight line. Levels have Kumagai and Oba's correction (Phys. Rev. B 89, 195205), and count from that method's own band edges. The ions beyond the cell are added, as a second vibration that a point charge displaces, to the relaxation energies, Huang–Rhys factors, light, barriers and cross-sections. Cross-sections follow Alkauskas, Yan and Van de Walle (Phys. Rev. B 90, 075202), on each method's anharmonic curves. All take HSE06's electron–phonon coupling with the bands within 26 meV of the edge, uncorrected for the cell's charge, and a point charge's Sommerfeld factor at HSE06's harmonic mean mass. That analysis is by our own code. There is no spin–orbit coupling, dispersion term, vibrational entropy or narrowing of the gap by vibrations.", "lab_check": {"result": "This kind missed most of the marks that were set before it was compared with measurements. Only its levels passed. The figures are HSE06's, mostly for Si, Ge and GaN, and no gate oxide or silicon nitride was checked.", "levels": "Passed in HSE06 and DD-r²SCAN, and missed in the other two. 55 of 57 were found, and missed by 0.13 eV on average (10% of the gap), and by up to 0.67. DD-r²SCAN's missed by 0.13, HISS's by 0.18 and r²SCAN's by 0.28. Differences within a host missed by 0.14 eV, which is 90% of their mean size, though those over 0.2 eV had the right sign in 93% of pairs. The only three in oxides (Ga₂O₃ and ZnO) were all about 0.4 eV too shallow (34 to 71% of their depth). HSE06's gaps of GaN and AlN are 8% too narrow, and the other hybrids' 5 to 16% too wide. Oxides' gaps may be further off.", "relaxation_energies": "Missed. 20 were too large by 0.17 eV on average (53% of the measured mean), as an offset and not a factor, and the other hybrids' were larger still. In GaN about 0.07 eV of that comes from how the measured ones are defined. Changes within a host were good to 28%, and those over 0.1 eV had the right sign in 96% of pairs. Ten phonon energies were 37% too low, largely as they leave out the ions beyond the cell.", "light": "Missed. All 16 energies were too low, by 0.45 eV on average (17%; DD-r²SCAN's missed by 12% and HISS's by 11%) and by up to 1.3 in ZnO, though changes over 0.2 eV within a host all had the right sign. Ten widths in GaN were within 11% on average, but their order was unreliable.", "cross_sections": "Missed badly. 30 of 44 got a value. The 16 that release under three times their relaxation energy were off by a median factor of 10, and by up to 10⁵. The other 14 were off by a median factor of about 6,000, and by up to 10¹⁰ or more, nearly all too low, as were all 7 at attractive centres.", "barriers": "Missed. The cross-sections' own had a value for only 11, which missed by 0.02 eV on average, or as much as their size. Of the 16 classical barriers on the curves, 8 were under 0.1 eV, and the rest were 0.12 to 2.3 eV. So a high barrier or a small cross-section here doesn't show that the real capture is slow."}, "known_error": "A random sample, of 69 levels of 25 defects, was repeated in HSE06 in a cell about twice as large, at one k-point. In gaps over 2 eV the levels moved by 0.3% of the gap on average, the relaxation energies by 1.5% of their mean and the barriers by 5% of theirs. In narrower gaps those were 1.3%, 7% and 27%, the last mostly in a few cases. Cross-sections typically moved under twofold, but at worst by over 10⁵ (in Ge). By the later, fuller set of those repeats, about one in nine distances between the minima, and one in seven Huang–Rhys factors, moved by 10% or more. Searching 26 crossings in all coordinates changed their barriers by about 20% of their mean, and lowered 5 by over 0.1 eV. In a small cell, VASP's HSE06 repeated 172 sums of the two relaxation energies to 0.3% of their mean in the wider gaps, and to 0.5% in the narrower. In one more it ended in another electronic state, and was 55% higher. A barrier that rests on an extended curve is rough. Searching 61 defects again, with three times the random moves, found a lower state at 7 of their 183 stable charges (4%).", "definitions": "Q is the mass-weighted distance along the straight line from the higher charge's minimum (x = 0) to the lower's (x = 1). A charge's relaxation energy is its energy at the other's structure above its own minimum. Its phonon energy is from the cell's curvature along Q about that minimum, and its Huang–Rhys factor counts the phonons in its relaxation. A barrier on the curves is the least classical energy at which the two states meet, with the carrier at its band's edge. Tunnelling or a crossing off the line can make a real activation energy far lower, and a repulsive centre's field adds to it. Marcus's is (released − λ)²/4λ, for the mean relaxation energy λ, where the two are within twofold. A capture is inverted if it releases more than the final charge's relaxation energy. Light's energies are vertical ones, between the level and that band's edge. They're given where they lie in the gap and both charges keep the carrier on the defect, and don't show that it glows. A width is at half height, for a Gaussian. It takes one vibration along the line for all those in the cell, and so is narrower than they would give wherever soft and stiff ones both take part. A cross-section is for direct capture by many phonons alone, into one final structure, and is the coefficient over √(3kT/m), with the density-of-states mass. It leaves out capture through excited or hydrogen-like states, other vibrations, Auger capture and light, so a real one can be far larger. The carrier is taken to be in its band, though many oxides trap holes by themselves. A host's atom between the sites, with an empty site beside it, has sometimes just swung aside by about 1 Å, with its bonds whole. A small v is a vacancy.", "notes_with_values_in_HSE06_unless_they_name_another_method": ["Some of these results are doubtful; see the notes after them."], "band_gap_eV": {"HSE06": 3.21, "DD-r²SCAN": 3.69, "HISS": 4.06, "r²SCAN": 2.36}, "level_above_valence_band_eV": {"HSE06": 0.97, "DD-r²SCAN": 1.27, "HISS": 1.43, "r²SCAN": 0.44}, "distance_between_the_minima_u½Å": {"HSE06": 1.8, "DD-r²SCAN": 1.82, "HISS": 1.84, "r²SCAN": 1.35}, "longest_move_of_an_atom_Å": {"HSE06": 0.16, "DD-r²SCAN": 0.16, "HISS": 0.14, "r²SCAN": 0.11}, "part_of_each_relaxation_energy_from_ions_beyond_the_cell_eV": 0.14, "states": [{"charge": 1, "net_spin_μB": 3, "structure_in_HSE06": "One Ge lies on a 4-fold site of Ga, with 4 N at 1.81 to 1.90 Å. A 4-fold site of Ga is empty, 3.16 Å from the Ge.", "relaxation_energy_eV": {"HSE06": 0.57, "DD-r²SCAN": 0.62, "HISS": 0.71, "r²SCAN": 0.35}, "phonon_energy_meV": {"HSE06": 34, "DD-r²SCAN": 35, "HISS": 37, "r²SCAN": 32}, "Huang_Rhys_factor": {"HSE06": 14.0, "DD-r²SCAN": 15.0, "HISS": 17.0, "r²SCAN": 8.1}}, {"charge": 0, "net_spin_μB": 2, "structure_in_HSE06": "One Ge lies on a 4-fold site of Ga, with 4 N at 1.79 to 1.90 Å. A 4-fold site of Ga is empty, 3.16 Å from the Ge.", "relaxation_energy_eV": {"HSE06": 0.48, "DD-r²SCAN": 0.57, "HISS": 0.72, "r²SCAN": 0.32}, "phonon_energy_meV": {"HSE06": 34, "DD-r²SCAN": 36, "HISS": 39, "r²SCAN": 30}, "Huang_Rhys_factor": {"HSE06": 12.0, "DD-r²SCAN": 14.0, "HISS": 17.0, "r²SCAN": 7.4}}], "electron_capture": {"reaction": "Ge_Ga–v_Ga(+1) + e⁻ → Ge_Ga–v_Ga(0)", "centre": "attractive", "energy_released_eV": {"HSE06": 2.25, "DD-r²SCAN": 2.42, "HISS": 2.63, "r²SCAN": 1.92}, "barrier_rests_on_an_extended_curve_in": "DD-r²SCAN, HISS and r²SCAN", "barrier_on_the_curves_eV": {"HSE06": "not found, as the level stops moving", "DD-r²SCAN": "1.3 to over 2.5, by where the extension begins", "r²SCAN": "over 2.5"}, "Marcus's_barrier_eV": {"HSE06": 1.39, "DD-r²SCAN": 1.39, "HISS": 1.27, "r²SCAN": 1.87}, "emitted_light_eV": {"HSE06": 1.76, "DD-r²SCAN": 1.85, "HISS": 1.91, "r²SCAN": 1.6}, "its_width_at_0_K_eV": {"HSE06": 0.31, "HISS": 0.43, "r²SCAN": 0.31}, "absorbed_light_that_frees_the_carrier_eV": {"HSE06": 2.82, "DD-r²SCAN": 3.05, "HISS": 3.35, "r²SCAN": 2.28}, "doubts_on_the_cross_section": "An attractive centre often captures much faster through its hydrogen-like states.", "direct_multiphonon_cross_section_at_300_K_cm²": {"HISS": "under 1e-24", "r²SCAN": "under 1e-24"}, "in_HSE06": {"coupling_eV_per_u½Å": 0.0054, "coupling_taken_at": "Ge_Ga–v_Ga(0)", "Sommerfeld_factor_at_300_K": 7.4}}, "hole_capture": {"reaction": "Ge_Ga–v_Ga(0) + h⁺ → Ge_Ga–v_Ga(+1)", "centre": "neutral", "energy_released_eV": {"HSE06": 0.97, "DD-r²SCAN": 1.27, "HISS": 1.43, "r²SCAN": 0.44}, "barrier_rests_on_an_extended_curve_in": "HSE06, DD-r²SCAN and r²SCAN", "barrier_on_the_curves_eV": {"HSE06": 0.08, "r²SCAN": 0.01}, "Marcus's_barrier_eV": {"HSE06": 0.09, "DD-r²SCAN": 0.19, "HISS": 0.18, "r²SCAN": 0.01}, "emitted_light_eV": {"HSE06": 0.39, "DD-r²SCAN": 0.65, "HISS": 0.71, "r²SCAN": 0.09}, "its_width_at_0_K_eV": {"DD-r²SCAN": 0.4, "HISS": 0.43}, "absorbed_light_that_frees_the_carrier_eV": {"HSE06": 1.45, "DD-r²SCAN": 1.84, "HISS": 2.15, "r²SCAN": 0.76}, "direct_multiphonon_cross_section_at_300_K_cm²": {"HSE06": 1.2e-15, "DD-r²SCAN": 1.1e-16, "HISS": 7.7e-17, "r²SCAN": 3.9e-15}, "its_range_among_the_hybrids_in_decades": 1.2, "in_HSE06": {"coupling_eV_per_u½Å": 0.023, "coupling_taken_at": "Ge_Ga–v_Ga(+1)", "Sommerfeld_factor_at_300_K": 1.0, "coefficient_at_300_K_cm³_per_s": 1.2e-08, "cross_section_cm²": {"150 K": 1.1e-15, "450 K": 1.3e-15}, "its_activation_energy_near_300_K_eV": 0.01}}, "agreement_between_methods": {"the_level_lies": {"in the gap's lower half": "HSE06, DD-r²SCAN, HISS and r²SCAN"}, "the_lower_barrier_on_the_curves_is": {"the hole's": "HISS and r²SCAN"}, "the_electron's_capture_is": {"inverted": "HSE06, DD-r²SCAN, HISS and r²SCAN"}, "the_hole's_capture_is": {"inverted": "HSE06, DD-r²SCAN, HISS and r²SCAN"}, "range_of_λ_among_the_hybrids_as_percent_of_its_mean": 31}, "atoms_in_HSE06": {"orbital_that_takes_the_carrier": "By Löwdin's projections at x = 0.5 and one k-point, which can make like atoms differ, it has 56% on N6 (mostly p), 8% on N1 (mostly p) and 5% on N5 (mostly p), and 4% on the half of the atoms that is furthest from the defect.", "bonds_and_near_distances_that_change_most_Å_from_+1_to_0": ["N6–N7 3.601 → 3.464", "N6–N5 3.592 → 3.455", "Ga2–N6 1.935 → 1.866", "N6–Ga3 1.932 → 1.864", "N6–Ga1 1.925 → 1.866", "N5–N1 3.475 → 3.527", "Ga1–N9 1.955 → 1.994", "Ga1–N4 1.967 → 2.004", "Ga3–N8 1.935 → 1.969"], "shortest_distances_between_a_vacancy's_neighbours_Å": ["N–N 3.46 → 3.41 (3.18 in the perfect crystal)", "N–N 3.47 → 3.53 (3.18 in the perfect crystal)", "N–N 3.59 → 3.46 (3.18 in the perfect crystal)", "N–N 3.60 → 3.46 (3.18 in the perfect crystal)", "N–N 3.54 → 3.59 (3.18 in the perfect crystal)", "N–N 3.61 → 3.61 (3.18 in the perfect crystal)"], "columns": "atom | place at x = 0, in Å from the defect's middle | move to x = 1, in Å | moments at x = 0 and 1, in μB | Bader charges likewise", "nearest_atoms": ["Ge1 | -1.58 -0.01 -0.01 | 0.00 -0.01 0.00 | 0.00 0.00 | 2.12 2.12", "N1 | -0.14 -0.92 -0.63 | -0.05 -0.03 -0.04 | 0.07 0.02 | -1.63 -1.65", "N2 | -1.61 1.78 -0.61 | 0.00 0.00 0.00 | 0.00 0.00 | -1.68 -1.68", "N3 | -3.17 -0.87 -0.60 | -0.01 0.00 0.00 | 0.00 0.00 | -1.68 -1.68", "N4 | -1.61 0.01 1.89 | 0.01 0.00 0.00 | 0.00 0.00 | -1.68 -1.68", "N5 | 1.59 2.09 -0.71 | 0.00 0.00 0.00 | 0.76 0.75 | -1.21 -1.22", "N6 | 1.58 0.02 2.22 | 0.02 0.01 -0.16 | 0.75 0.07 | -1.22 -1.63", "N7 | 3.40 -1.03 -0.71 | 0.00 0.00 0.00 | 0.76 0.75 | -1.21 -1.22", "Ga1 | -0.04 -0.94 2.59 | 0.10 0.05 -0.04 | 0.02 0.00 | 1.70 1.69", "Ga2 | 3.22 -0.94 2.61 | -0.08 0.05 -0.02 | 0.03 0.00 | 1.70 1.69", "Ga3 | 1.59 1.91 2.61 | 0.01 -0.10 -0.02 | 0.03 0.00 | 1.70 1.69", "N8 | -0.02 2.77 1.96 | 0.01 0.00 0.01 | 0.00 0.00 | -1.68 -1.69", "N9 | -0.03 -0.91 4.55 | 0.00 0.00 0.00 | 0.03 0.00 | -1.67 -1.69"]}, "curves_in_HSE06": {"columns": "x | Q in u½Å | the cell's energy in eV above its own minimum, of Ge_Ga–v_Ga(+1) | of Ge_Ga–v_Ga(0). Brackets mark a point that the curve leaves out, as one charge's electrons are changing their state there or before it, and a dash one that wasn't obtained.", "points": ["-2.40 | -4.32 | 2.590 | (3.312)", "-1.75 | -3.15 | 1.394 | (2.048)", "-1.14 | -2.06 | 0.599 | 1.182", "-0.56 | -1.00 | 0.143 | 0.640", "0.00 | 0.00 | 0.000 | 0.341", "0.25 | 0.45 | 0.028 | 0.219", "0.50 | 0.90 | 0.112 | 0.105", "0.75 | 1.35 | 0.248 | 0.027", "1.00 | 1.80 | 0.431 | 0.000", "1.57 | 2.83 | (0.967) | 0.151", "2.13 | 3.84 | (1.589) | 0.604", "2.72 | 4.90 | – | 1.399", "3.34 | 6.02 | – | 2.596"]}, "host_crystal": {"primitive_cell_Å": ["3.1839 0.0000 0.0000", "-1.5920 2.7574 0.0000", "0.0000 0.0000 5.1846"], "supercell_matrix": [[3, -1, 1], [-2, -3, 2], [1, -2, -2]], "nearest_image_Å": 12.6, "means_over_directions_in_r²SCAN": {"optical_permittivity": 5.43, "static_permittivity": 9.95, "mean_longitudinal_optical_phonon_meV": 91}, "masses_of_one_band_and_valley_in_HSE06": {"electron": {"density_of_states": 0.2, "harmonic_mean": 0.2}, "hole": {"density_of_states": 1.4, "harmonic_mean": 0.51}}}, "notes_on_the_results": {"notes_with_values_in_HSE06_unless_they_name_another_method": ["In the search for starts Ge_Ga–v_Ga(+1) had another spin within 0.1 eV, so its spin is undecided.", "In HSE06 the level stops moving along the line before it reaches the conduction band. An excited state, which an extended curve may follow, or other motions could still take it there, so this doesn't show that electrons are captured slowly.", "In HSE06 the carrier moves to other atoms on the way to the conduction band, and the curves follow it. Its first orbital might still reach the band.", "In DD-r²SCAN the range of the electron's barrier includes an extension from a point at which two orbitals seem to mix, which tends to be too high.", "In DD-r²SCAN the carrier changes its orbital on the defect between the minima. The curves keep to one orbital, so barriers beyond that change are less sure.", "In r²SCAN the carrier moves to other atoms on the way to the conduction band, and the curves follow it. Its first orbital might give a lower barrier."]}, "run_times": ["HSE06 relaxation and search for lower electronic states in our DFT code, 3 runs (155 atoms): 24 to 30 s each on one H100.", "HSE06 in our DFT code: both charges' relaxations, the points of both curves, and the searches for lower electronic states (155 atoms): 218 s on one H100.", "HSE06 relaxation of the perfect supercell, and band edges in the primitive cell, in our DFT code (156 atoms): 19 s on one H200.", "HSE06 electron–phonon couplings with the band edges in our DFT code (155 atoms): 153 s on one H100.", "DD-r²SCAN in our DFT code: both charges' relaxations, the points of both curves, and the searches for lower electronic states (155 atoms): 245 s on one H100.", "DD-r²SCAN relaxation of the perfect supercell, and band edges in the primitive cell, in our DFT code (156 atoms): 17 s on one H200.", "HISS in our DFT code: both charges' relaxations, the points of both curves, and the searches for lower electronic states (155 atoms): 290 s on one H100.", "HISS relaxation of the perfect supercell, and band edges in the primitive cell, in our DFT code (156 atoms): 28 s on one H200.", "r²SCAN in our DFT code: both charges' relaxations, the points of both curves, and the searches for lower electronic states (155 atoms): 1,303 s on 32 vCPUs (AMD EPYC 9755).", "r²SCAN relaxation of the perfect supercell, and band edges in the primitive cell, in our DFT code (156 atoms): 12 s on one H200."]}